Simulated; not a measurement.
{"material": "amorphous SiO₂/largely crystalline HfO₂ with an oxide layer of 50% Ga and 50% Ti", "family": "dipole layers between amorphous silica and largely crystalline hafnia", "design": {"dopant": "Ga", "codopant": "Ti", "share": 50}, "added_cations_1e14_per_cm2": {"Ga": 3.63, "Ti": 3.63}, "method": "Learned potentials made this structure. NEP89 quenched the two films, and PET-MAD relaxed them, and then, with every mass set to 25 u, melted the middle of the stack at 5000 K, held it at 3200 K for 4.5 ps, cooled it to 1400 K in 9 ps and then to 100 K, and relaxed it. r²SCAN at 500 eV (PAW, Γ point, dipole correction) then relaxed it for up to 12 steps, towards 0.12 eV/Å. Atoms tagged 0 stayed where the potentials put them, and those tagged 2 moved as one body. The undoped stacks' and crystalline oxides' values were calculated beforehand in the DFT code, with the same PAW files. A threshold shift is the vacuum step of a blank, which is the same stack with a layer of HfO₂, less this stack's.", "check_against_measurements": "This method missed its check: for six elements, differences between mean shifts were 0.32 V off, where 0.25 was allowed and predicting no change gives 0.44. That supports a large change's direction, and not its size. The other quantities are unchecked. No measured shift was compared for Ga. Measured with Ti alone, in other stacks: about +0.25 V for 1 nm of its oxide (Maeng et al., Applied Physics Letters 96, 082905, 2010).", "limits": "There is no silicon channel, gate metal or fixed charge, and the layer was put at the interface by hand. The potentials have no explicit long-range electrostatics. PET-MAD's energies favour large dipoles more than r²SCAN's do, so it probably exaggerates differences between layers. The slab's free faces can set its gap. The melt's height is fixed by an assumed volume for each oxide, which the added thickness mostly repeats.", "note": "This is one small glass. Its step scatters from glass to glass by 0.6 to 1.2 V, depending on the layer, so only the mean of many is a prediction. A state's shares are as the DFT code divides it among the atoms, and another division would give other shares.", "zero_of_the_shifts": "The blank only adds HfO₂ to HfO₂, which should shift nothing, yet its vacuum step lies 0.26 ± 0.05 V from that of the stack with no layer, for an unknown cause. So the zero of these shifts is unsure by about that much, and those from the blank were mostly more negative than the measured ones.", "threshold_shift_of_all_cells_V": {"mean": 0.102, "standard_error": 0.063, "cells": 127, "mean_from_the_stack_with_no_layer": 0.364}, "r2SCAN": {"vacuum_step_hafnia_less_silica_eV": -1.723, "slab_gap_eV": 2.886, "highest_filled_state_shares": {"Si": 0.01, "O": 0.95, "Hf": 0.03, "Ti": 0.01, "Ga": 0.0}, "lowest_empty_state_shares": {"Si": 0.0, "O": 0.19, "Hf": 0.02, "Ti": 0.77, "Ga": 0.02}, "threshold_shift_V": 0.482, "largest_force_left_eV_per_angstrom": 0.18, "dopants": {"Ga": {"effective_coordination_number": 4.04, "oxygen_bond_angstrom": 1.858, "share_of_its_oxygens_on_Si": 0.47, "share_of_its_oxygens_on_Hf": 0.47}, "Ti": {"effective_coordination_number": 4.07, "oxygen_bond_angstrom": 1.866, "share_of_its_oxygens_on_Si": 0.22, "share_of_its_oxygens_on_Hf": 0.72}}, "Si_O_Si_bridges": 42, "oxygens_on_one_Si": 12, "O_O_bonds": 0}, "structure_from_the_learned_potentials": {"cell_angstrom": [10.5, 10.5, 29.0], "elements": "Si Si O O O O Si Si O Si Si Si O O Si O O O O O Si Si Si O Si Si O O Si Si O Si O O O O O Si Si O O O O O O O O O O O Si O Si O O O Si O O O Si O O O O O O O O Si Si O O O O O Hf Hf Hf O O O Hf O O O O O Hf O Hf O Hf O O O O Hf O O Hf O Hf Hf Hf O O Hf Hf O Hf O O O O O Hf O O O O O Hf Hf Hf O Hf O Hf O O O O O O Hf O O O O O Hf O Hf O Ti O Ga O O Ti Ga O O O Ti O O Ga O O O O O Ti Ga", "tags": "1110111010001000001010101001111100010000111001100100101001011110011001011121111112121222212121211222122211121122221211122121211222111122222211211111111111111111111111", "positions_angstrom": [[1.567, 0.637, 12.114], [7.898, 1.218, 9.368], [2.265, 5.745, 9.772], [2.651, 1.291, 7.398], [3.881, 8.472, 14.995], [9.254, 8.262, 12.475], [6.328, 5.594, 12.956], [8.625, 1.405, 6.288], [5.521, 4.917, 14.169], [2.862, 2.906, 7.328], [1.826, 6.92, 8.681], [10.411, 3.842, 6.239], [9.156, 5.996, 11.349], [6.499, 3.457, 7.562], [7.624, 4.631, 7.606], [4.256, 3.054, 6.407], [7.015, 5.874, 6.782], [8.949, 10.359, 5.866], [7.001, 4.584, 11.694], [7.37, 8.236, 5.74], [9.463, 9.65, 13.237], [3.783, 0.12, 7.436], [3.637, 4.794, 9.818], [3.461, 9.398, 6.404], [9.093, 6.704, 12.798], [7.291, 8.768, 8.946], [8.755, 1.414, 7.932], [9.497, 8.905, 17.422], [9.759, 2.191, 11.451], [8.355, 4.768, 10.677], [8.15, 0.024, 13.053], [5.361, 7.161, 10.572], [2.096, 7.242, 5.535], [6.136, 8.044, 8.056], [7.091, 1.838, 5.802], [5.439, 6.614, 12.102], [9.135, 4.276, 7.152], [0.604, 6.722, 6.022], [6.324, 7.329, 6.593], [3.176, 3.6, 8.787], [2.516, 1.27, 13.249], [0.378, 10.267, 12.799], [6.825, 2.325, 9.854], [7.843, 4.937, 9.17], [9.776, 2.42, 5.657], [6.858, 7.877, 10.294], [1.682, 8.324, 9.498], [1.421, 3.504, 6.822], [3.222, 7.095, 7.858], [10.205, 6.318, 13.91], [3.409, 7.758, 6.38], [8.639, 8.682, 7.987], [10.127, 5.763, 15.465], [4.869, 7.239, 5.871], [4.137, 8.215, 10.66], [10.0, 7.893, 5.758], [8.78, 8.806, 6.339], [2.443, 10.202, 11.157], [7.026, 10.352, 9.194], [9.403, 3.564, 10.684], [2.443, 1.684, 14.809], [6.063, 2.491, 19.398], [2.928, 3.208, 15.082], [5.224, 0.85, 7.211], [3.758, 9.966, 8.897], [10.042, 4.182, 15.452], [4.899, 5.884, 9.631], [0.204, 5.249, 5.402], [0.657, 6.54, 7.64], [2.987, 9.167, 10.057], [5.748, 2.313, 6.69], [8.996, 1.046, 10.567], [1.545, 9.292, 16.292], [8.891, 2.518, 19.941], [7.898, 2.44, 23.593], [6.167, 9.516, 19.918], [4.908, 9.999, 15.955], [4.706, 4.168, 19.389], [4.876, 7.687, 19.439], [5.772, 4.762, 17.658], [0.842, 1.856, 11.328], [2.649, 5.945, 23.586], [10.233, 7.827, 19.411], [10.34, 2.443, 23.535], [3.276, 3.894, 17.806], [7.9, 5.939, 23.588], [2.642, 9.444, 23.59], [10.294, 7.696, 21.579], [9.045, 7.692, 23.165], [6.603, 7.539, 18.229], [6.458, 9.44, 22.065], [0.901, 2.327, 19.994], [9.046, 0.689, 23.167], [6.207, 5.754, 19.944], [7.571, 4.187, 21.776], [5.847, 0.262, 14.476], [8.239, 4.121, 17.997], [3.792, 0.692, 23.166], [5.044, 0.69, 21.581], [7.573, 0.688, 21.779], [2.04, 2.316, 18.407], [5.045, 7.69, 21.579], [3.792, 7.693, 23.162], [3.795, 4.192, 23.167], [9.782, 0.799, 19.558], [3.717, 9.282, 19.98], [5.652, 2.687, 16.208], [1.209, 5.945, 22.059], [7.395, 9.563, 18.261], [3.664, 6.03, 19.318], [6.458, 5.939, 22.064], [7.572, 7.692, 21.777], [5.044, 4.191, 21.582], [10.296, 0.692, 21.58], [8.851, 9.385, 19.762], [10.341, 5.944, 23.533], [1.97, 5.619, 18.03], [8.257, 0.869, 18.061], [3.581, 2.458, 19.813], [2.322, 7.696, 21.771], [2.324, 0.695, 21.774], [0.89, 9.56, 19.905], [6.458, 2.438, 22.066], [7.113, 2.487, 17.525], [1.206, 9.445, 22.06], [9.595, 9.364, 14.873], [4.666, 0.671, 19.504], [10.336, 9.445, 23.535], [1.209, 2.444, 22.062], [2.647, 2.444, 23.591], [8.752, 6.438, 16.139], [0.837, 5.871, 19.871], [8.888, 6.204, 19.261], [0.783, 1.44, 15.236], [5.083, 9.44, 23.533], [9.046, 4.189, 23.163], [5.089, 2.44, 23.539], [5.091, 5.944, 23.538], [7.894, 9.441, 23.598], [2.323, 4.194, 21.776], [3.462, 6.028, 16.427], [9.802, 4.225, 19.473], [10.295, 4.19, 21.577], [4.499, 4.235, 15.806], [0.714, 3.993, 18.044], [0.15, 10.244, 16.381], [7.657, 6.361, 13.492], [5.802, 3.039, 11.176], [0.94, 6.281, 16.282], [6.964, 9.099, 16.257], [2.864, 7.753, 16.191], [8.499, 8.214, 15.908], [8.161, 1.949, 15.477], [9.32, 2.399, 13.005], [6.206, 2.248, 12.735], [7.239, 5.795, 18.354], [3.97, 8.501, 17.56], [4.2, 3.888, 11.056], [2.359, 9.327, 18.716], [1.552, 7.687, 18.295], [0.435, 0.917, 17.833], [3.354, 0.722, 15.707], [5.708, 0.338, 17.744], [2.984, 0.53, 18.322], [7.14, 1.308, 13.894], [9.777, 2.568, 14.787]]}, "structure_after_r2SCAN": {"cell_angstrom": [10.5, 10.5, 29.0], "elements": "Si Si O O O O Si Si O Si Si Si O O Si O O O O O Si Si Si O Si Si O O Si Si O Si O O O O O Si Si O O O O O O O O O O O Si O Si O O O Si O O O Si O O O O O O O O Si Si O O O O O Hf Hf Hf O O O Hf O O O O O Hf O Hf O Hf O O O O Hf O O Hf O Hf Hf Hf O O Hf Hf O Hf O O O O O Hf O O O O O Hf Hf Hf O Hf O Hf O O O O O O Hf O O O O O Hf O Hf O Ti O Ga O O Ti Ga O O O Ti O O Ga O O O O O Ti Ga", "tags": "1110111010001000001010101001111100010000111001100100101001011110011001011121111112121222212121211222122211121122221211122121211222111122222211211111111111111111111111", "positions_angstrom": [[1.672, 0.626, 11.935], [7.923, 1.201, 9.366], [2.305, 5.746, 9.768], [2.651, 1.291, 7.398], [4.015, 8.146, 14.679], [9.32, 8.35, 12.247], [6.562, 5.586, 12.88], [8.625, 1.405, 6.288], [5.837, 4.855, 14.107], [2.862, 2.906, 7.328], [1.826, 6.92, 8.681], [10.411, 3.842, 6.239], [9.303, 6.004, 11.177], [6.499, 3.457, 7.562], [7.624, 4.631, 7.606], [4.256, 3.054, 6.407], [7.015, 5.874, 6.782], [8.949, 10.359, 5.866], [7.209, 4.528, 11.688], [7.37, 8.236, 5.74], [9.548, 9.707, 13.085], [3.783, 0.12, 7.436], [3.672, 4.782, 9.806], [3.461, 9.398, 6.404], [9.271, 6.781, 12.582], [7.291, 8.768, 8.946], [8.755, 1.414, 7.932], [9.714, 8.641, 17.149], [9.953, 2.177, 11.25], [8.5, 4.729, 10.599], [8.318, 0.196, 13.112], [5.441, 7.094, 10.529], [2.096, 7.242, 5.535], [6.136, 8.044, 8.056], [7.091, 1.838, 5.802], [5.569, 6.525, 12.05], [9.135, 4.276, 7.152], [0.604, 6.722, 6.022], [6.324, 7.329, 6.593], [3.176, 3.6, 8.787], [2.623, 1.326, 13.022], [0.463, 10.33, 12.664], [6.874, 2.32, 9.865], [7.843, 4.937, 9.17], [9.776, 2.42, 5.657], [6.921, 7.841, 10.273], [1.701, 8.31, 9.507], [1.421, 3.504, 6.822], [3.222, 7.095, 7.858], [10.442, 6.364, 13.624], [3.409, 7.758, 6.38], [8.639, 8.682, 7.987], [10.477, 5.634, 15.108], [4.869, 7.239, 5.871], [4.208, 8.126, 10.605], [10.0, 7.893, 5.758], [8.78, 8.806, 6.339], [2.589, 10.077, 11.183], [7.026, 10.352, 9.194], [9.56, 3.542, 10.472], [2.654, 1.521, 14.612], [6.281, 2.109, 19.152], [3.21, 3.005, 14.932], [5.224, 0.85, 7.211], [3.758, 9.966, 8.897], [10.445, 4.065, 15.044], [4.957, 5.836, 9.578], [0.204, 5.249, 5.402], [0.657, 6.54, 7.64], [3.058, 9.087, 10.032], [5.748, 2.313, 6.69], [9.065, 1.019, 10.513], [1.792, 9.023, 16.157], [9.112, 2.192, 19.658], [8.125, 2.077, 23.297], [6.367, 9.15, 19.612], [5.042, 9.652, 15.673], [4.959, 3.762, 19.133], [5.08, 7.352, 19.134], [6.089, 4.236, 17.389], [1.006, 1.757, 10.99], [2.875, 5.581, 23.29], [10.438, 7.507, 19.128], [10.567, 2.08, 23.24], [3.565, 3.532, 17.553], [8.127, 5.575, 23.292], [2.868, 9.08, 23.294], [10.52, 7.332, 21.283], [9.271, 7.329, 22.869], [6.817, 7.158, 17.924], [6.684, 9.076, 21.769], [1.107, 2.031, 19.692], [9.272, 0.326, 22.872], [6.457, 5.37, 19.65], [7.798, 3.823, 21.48], [5.95, -0.071, 14.185], [8.546, 3.817, 17.716], [4.019, 0.328, 22.87], [5.271, 0.327, 21.285], [7.8, 0.324, 21.484], [2.271, 1.979, 18.119], [5.271, 7.326, 21.283], [4.019, 7.33, 22.867], [4.021, 3.829, 22.871], [9.962, 0.455, 19.29], [3.906, 8.919, 19.676], [6.052, 2.314, 15.683], [1.435, 5.582, 21.764], [7.589, 9.236, 17.954], [3.918, 5.661, 19.044], [6.685, 5.576, 21.768], [7.799, 7.328, 21.482], [5.271, 3.827, 21.286], [10.522, 0.328, 21.284], [9.043, 9.022, 19.482], [10.568, 5.581, 23.237], [2.257, 5.283, 17.758], [8.415, 0.546, 17.837], [3.782, 2.094, 19.554], [2.549, 7.332, 21.475], [2.55, 0.331, 21.478], [1.108, 9.217, 19.604], [6.684, 2.074, 21.77], [7.397, 2.218, 17.215], [1.432, 9.081, 21.764], [9.789, 9.198, 14.656], [4.871, 0.308, 19.215], [10.563, 9.081, 23.239], [1.436, 2.08, 21.766], [2.874, 2.08, 23.295], [9.138, 6.213, 15.902], [1.083, 5.481, 19.589], [9.123, 5.861, 19.016], [1.04, 1.268, 15.107], [5.31, 9.076, 23.237], [9.272, 3.825, 22.867], [5.316, 2.076, 23.243], [5.317, 5.58, 23.243], [8.12, 9.077, 23.302], [2.55, 3.83, 21.48], [3.791, 5.712, 16.227], [10.095, 3.858, 19.181], [10.522, 3.826, 21.281], [4.822, 3.965, 15.604], [0.992, 3.68, 17.71], [0.384, 9.98, 16.14], [7.863, 6.446, 13.36], [5.87, 3.033, 11.189], [1.351, 6.1, 15.869], [7.162, 8.774, 15.969], [3.045, 7.377, 15.879], [8.728, 7.946, 15.608], [8.508, 1.81, 15.398], [9.696, 2.468, 12.801], [6.249, 2.241, 12.764], [7.517, 5.454, 18.119], [4.164, 8.154, 17.264], [4.27, 3.883, 11.042], [2.56, 8.973, 18.369], [1.752, 7.304, 18.045], [0.616, 0.616, 17.597], [3.555, 0.461, 15.408], [5.877, -0.01, 17.442], [3.19, 0.19, 18.034], [7.059, 1.286, 13.997], [10.054, 2.406, 14.57]]}, "run_times": ["melt and quench of 2 cells with the learned potential PET-MAD, 64 runs (166 atoms): 3,446 to 5,649 s each on 4 vCPUs (AMD EPYC).", "r²SCAN relaxation, 128 runs (166 atoms): 92 to 744 s each on 16 vCPUs (AMD EPYC, Intel Xeon).", "HSE06 single point, 4 runs (166 atoms): 446 to 1,304 s each on 16 vCPUs (AMD EPYC, Intel Xeon)."]}